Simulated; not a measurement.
{"formula": "Sc4OsCl4", "space_group": "C2/c", "property": "relaxed structure and formation energy", "method": {"name": "r²SCAN", "program": "dft", "known_error": "On oxides and halides in our tests, it missed measured formation enthalpies by 0.07 eV per atom and volumes by 1% on average. Its competing phases and elements may have used one too. Put on one zero, their energies agreed within 0.13 meV per atom in nine of ten, but about one magnetic run in fifty ended in another state."}, "notes": ["A learned potential took the relaxation's first steps, and DFT finished it. No distortion of lower symmetry was looked for, except any that an order of spins or orbitals brings, so the crystal may be unstable against one.", "The values with spin–orbit coupling rest on a further run, with no atom moved. All the others leave it out.", "The hull is built from a list of measured and predicted phases of these elements, in the same method. Most of those were relaxed by a learned potential and then loosely by DFT, which in a few left the potential's cell as it was.", "In our tests the cohesive energies of 22 transition metals missed by 0.4 eV per atom on average, and a compound carries its elements' errors in proportion.", "A label such as Sc1 counts that element's sites, in the structure's order.", "The formation energy is relative to hcp Sc (ferromagnetic in r²SCAN, unlike the real metal; the moments lower that metal by about 40 meV per Sc atom), hcp Os and Cl₂ molecules.", "Our list of phases has no other structure of this formula, so none was compared.", "With spin–orbit coupling a gap in r²SCAN is usually too narrow, so it needn't be nearer the real one than the gap without."], "structure": {"cell": {"a": 11.408, "b": 11.266, "c": 6.147, "beta": 90.77}, "sites": [["Sc", "8f", 0.0774, 0.1822, 0.484], ["Sc", "8f", 0.1803, 0.0772, 0.0135], ["Os", "4e", 0, 0.9903, 0.25], ["Cl", "8f", 0.1205, 0.3025, 0.1011], ["Cl", "8f", 0.1944, 0.3867, 0.6022]], "relaxed_in": "r²SCAN", "before_relaxation": {"source": "a calculated one from the Materials Project", "space_group": "C2/c", "cell": {"a": 11.424, "b": 11.296, "c": 6.157, "beta": 90.7}, "sites": [["Sc", "8f", 0.0775, 0.1819, 0.484], ["Sc", "8f", 0.1803, 0.0772, 0.0129], ["Os", "4e", 0, 0.9903, 0.25], ["Cl", "8f", 0.1207, 0.3024, 0.102], ["Cl", "8f", 0.1939, 0.3868, 0.6031]]}}, "values": {"formation_energy_eV_per_atom": -1.704, "energy_above_hull_meV_per_atom": 0, "cohesive_energy_eV_per_atom": 4.97, "band_gap_eV": 0.86, "gap_is_direct": false, "least_direct_gap_eV": 0.89, "density_g_per_cm3": 4.3, "volume_Å3_per_atom": 21.94, "magnetic_order": "none", "formation_energy_with_spin_orbit_eV_per_atom": -1.702, "band_gap_with_spin_orbit_eV": 0.73, "least_direct_gap_with_spin_orbit_eV": 0.77, "dimensions_of_bonding": 3, "is_polar": false, "nearest_neighbours_Å": {"Sc–Cl": 2.68, "Sc–Os": 2.7}, "neighbours": {"Sc1": "4 Cl (1 at 2.68, 1 at 2.76 and 2 at 2.77 Å), 2 Os at 2.70 and 2.74 Å and 6 Sc at 3.15 to 3.74 Å", "Sc2": "4 Cl (2 at 2.68, 1 at 2.75 and 1 at 2.77 Å), 2 Os at 2.71 and 2.72 Å and 6 Sc at 3.15 to 3.64 Å", "Os": "8 Sc at 2.70 to 2.74 Å and 2 Os at 3.08 Å", "Cl1": "4 Sc (2 at 2.68, 1 at 2.75 and 1 at 2.77 Å)", "Cl2": "4 Sc (1 at 2.68, 1 at 2.76 and 2 at 2.77 Å)"}, "lowest_mixture_of_other_formulas": [{"formula": "Sc2Cl3", "space_group": "Pbam", "share_of_atoms": 0.37, "formation_energy_eV_per_atom": -2.037, "structure_is_from": "our own calculations"}, {"formula": "Sc2Os", "space_group": "I4/mmm", "share_of_atoms": 0.333, "formation_energy_eV_per_atom": -0.437, "structure_is_from": "OQMD"}, {"formula": "ScCl3", "space_group": "R-3", "share_of_atoms": 0.296, "formation_energy_eV_per_atom": -2.446, "structure_is_from": "the Materials Project"}], "energy_above_that_mixture_meV_per_atom": -79}, "notes_on_the_results": {"notes": ["Through its 4 Cl, Sc1 shares edges with 3 Sc, and corners with 6 Sc (Sc–Cl–Sc 71 to 154°). Through its 4 Cl, Sc2 shares edges with 2 Sc, and corners with 8 Sc (Sc–Cl–Sc 71 to 154°). That count leaves out Os.", "The relaxed crystal is itself among the listed phases, one from the Materials Project, and the Materials Project or the COD lists a sample in its space group.", "No lower state came from starting with parallel or opposed spins.", "The band gap is indirect, from the zone-boundary point k = (1, 0, 0) to Γ. The least direct gap lies at the zone-boundary point k = (1, 0, 0). Here k is in the reciprocal axes of the conventional cell.", "At its size, the gap in r²SCAN is typically 20 to 40% too narrow, by our tests, and can be under half the real one."]}, "run_times": {"relaxation_and_ground_state": ["r²SCAN single point, 4 runs (18 atoms): from 11 s (30 k-points, light settings) to 42 s (30 k-points, spin-polarised, light settings) on 4 vCPUs (AMD EPYC), summing to 98 s.", "r²SCAN single point, 2 runs (18 atoms): 12 s (96 k-points) and 15 s (128 k-points) on 16 vCPUs (AMD EPYC).", "r²SCAN relaxation (18 atoms, 48 k-points, 6 steps): 16 s on 16 vCPUs (AMD EPYC).", "r²SCAN single point with band energies, 2 runs (18 atoms, 54 k-points): 14 s (bands at 26 k-points) and 20 s (bands at 121 k-points) on 16 vCPUs (AMD EPYC).", "r²SCAN single point with band energies (18 atoms, 54 k-points, bands at 8 k-points): 19 s on 4 vCPUs (AMD EPYC).", "r²SCAN+SOC single point with band energies, 2 runs (18 atoms, 30 k-points): 17 s (bands at 9 k-points) and 30 s (with a search for the band edges over many further k-points) on 16 vCPUs (AMD EPYC).", "Together these used 41 vCPU-minutes."]}}